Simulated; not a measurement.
{"formula": "NaBi3O4I2", "space_group": "Amm2", "property": "spin–orbit splittings at the band edges", "method": {"name": "r²SCAN with spin–orbit coupling", "program": "dft", "known_error": "In our tests on 11 semiconductors with no atom heavier than tellurium, r²SCAN's split-off energies were typically 5% under the measured ones (in Carrier and Wei, arXiv:cond-mat/0403409), while its gaps are usually too narrow, and its spin splittings have had only one test against measurement (Sakano et al., arXiv:1205.3005)."}, "notes": ["The bands, and so the gap, were made self-consistent with spin–orbit coupling, with no atom moved.", "Coordinates of k are in the reciprocal axes of the conventional cell.", "The remaining notes are on the crystal's structure and ground state.", "With spin–orbit coupling a gap in r²SCAN is usually too narrow, so it needn't be nearer the real one than the gap without."], "structure": {"cell": {"a": 5.656, "b": 5.672, "c": 13.446}, "sites": [["Na", "2a", 0, 0, 0], ["Bi", "2a", 0, 0, 0.333], ["Bi", "2b", 0.5, 0, 0.4959], ["Bi", "2b", 0.5, 0, 0.8341], ["O", "8f", 0.2589, 0.24, 0.412], ["I", "2a", 0, 0, 0.6704], ["I", "2b", 0.5, 0, 0.1592]], "relaxed_in": "r²SCAN", "starting_structure": "a calculated one from the Materials Project"}, "values": {"r²SCAN_gap_without_the_coupling_eV": 2.25, "r²SCAN_gap_with_the_coupling_eV": 1.59, "valence_top_at": "near k = (0.5, 0.51, 0)", "conduction_bottom_at": "near k = (0.08, 0, 1)", "valence_spin_splitting_meV": 6, "conduction_spin_splitting_meV": 370, "conduction_spin_splitting_coefficient_α_eV_Å": 2.1}, "ground_state": {"method": "r²SCAN", "program": "dft", "energy_above_hull_meV_per_atom": 0, "magnetic_order": "none"}, "notes_on_the_results": {"notes": ["Without the coupling, neither edge is a threefold level that lies clear of the other bands, so no split-off energy is given.", "Spins at the valence edge: the band's two branches lie 6.3 meV apart. The edge is a valley away from the k-points at which time reversal makes them meet, so it has no linear coefficient. Of such points the band comes nearest to the edge at the zone-boundary point k = (0.5, 0.5, 0.5), 4.0 meV lower, near which its branches part by 2αk, with α of 0.06 eV Å along [1 0 0], under 0.05 roughly along [0 0 1], and next to nothing at right angles to both.", "Spins at the conduction edge: the band's two branches lie 372 meV apart. The edge lies 0.093 Å⁻¹ from the zone-boundary point k = (0, 0, 1), where time reversal makes them meet, and 97 meV lower than the band there. Near that point they part by 2αk, with a linear coefficient α of 2.09 eV Å along [1 0 0], 1.89 along [0 1 0], and next to nothing at right angles to both. The spins circle round the point at right angles to k, in Rashba's pattern. Their component along any one axis makes up at most 65% of their squared length, with each direction of k weighted by its splitting squared. But the spin–orbit field that splits the branches keeps less to one axis than the spins do, since they follow it more fully along some axes than along others. The field's share, which is the largest α² over the sum of α² along α's three principal axes, is 55%, and counts as the overall share. Rashba's pattern makes up 98% of the spins' squared length, with the same weights.", "The remaining notes are on the crystal's structure and ground state.", "Without spin–orbit coupling, a wide gap in r²SCAN of an oxide of Bi is typically within about 10% of the measured edge of absorption."]}, "run_times": {"this_property": ["r²SCAN+SOC single point with band energies (10 atoms, 48 k-points, with a search for the band edges over many further k-points): 42 s on 16 vCPUs (Intel Xeon)."]}}